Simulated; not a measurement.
{"formula": "Mg2MnTaN4", "space_group": "P2/m", "property": "phonon spectrum", "method": {"name": "harmonic phonons by finite displacements in r²SCAN", "program": "Our DFT code for the forces and phonopy 4.13 for the interpolation, with our own scripts for the force constants and sums", "known_error": "In our tests of r²SCAN, 11 of 136 crystals with a measured structure had an imaginary mode, and in 7 crystals whose lowest mode was at 20i to 73i cm⁻¹, VASP's lay within 9 cm⁻¹ of it."}, "notes": ["The force constants are from frozen waves at 12 distinct wavevectors, on a superlattice that is at least 10 Å across.", "The electrons are smeared by 0.15 eV, which weakens any anomaly that comes from the Fermi surface.", "The zone's boundary is listed only where a wave doubles the cell.", "The k-points can move a metal's low modes far: in our tests a denser mesh raised one by half in one metal, and made a large imaginary one real in another.", "The dispersion's lines are in the reciprocal axes of the conventional cell, and run from Γ up to the wave that doubles the primitive cell. A point with * is interpolated, which is least sure for the lowest branches, and can make a real mode imaginary.", "A negative frequency is an imaginary one.", "Wavevectors q are in the reciprocal axes of the conventional cell.", "The values leave out spin–orbit coupling.", "The remaining notes are on the crystal's structure and ground state.", "r²SCAN can give a metal moments that are too large, or that the real one lacks, and can choose the wrong order."], "caution": "Some of these results are doubtful; see the notes after them.", "structure": {"cell": {"a": 5.205, "b": 3.095, "c": 5.287, "beta": 107.7}, "sites": [["Mg", "1a", 0, 0, 0], ["Mg", "1e", 0.5, 0.5, 0], ["Mn", "1f", 0, 0.5, 0.5], ["Ta", "1g", 0.5, 0, 0.5], ["N", "2m", 0.2537, 0, 0.7401], ["N", "2n", 0.2539, 0.5, 0.273]], "relaxed_in": "r²SCAN", "starting_structure": "a calculated one from the Alexandria database"}, "values": {"has_imaginary_modes": true, "most_imaginary_frequency_cm-1": -75, "most_imaginary_at": "q = (0, 1/2, 0)", "highest_frequency_cm-1": 734, "optical_frequencies_at_gamma_cm-1": [61, 86, 140, 181, 202, 265, 279, 325, 342, 356, 376, 389, 407, 434, 459, 486, 508, 547, 589, 622, 717], "frequencies_at_zone_boundary_cm-1": {"q = (0, 1/2, 0)": [-75, 107, 180, 226, 235, 261, 274, 297, 309, 322, 340, 344, 360, 420, 469, 492, 503, 504, 530, 530, 552, 578, 638, 698], "q = (1/2, 0, 0)": [-60, 66, 155, 162, 173, 176, 228, 266, 276, 315, 325, 333, 347, 355, 376, 380, 413, 416, 526, 527, 563, 610, 651, 691], "q = (1/2, 0, 1/2)": [-49, 112, 128, 175, 194, 196, 243, 245, 272, 304, 307, 334, 355, 367, 372, 393, 402, 449, 522, 522, 546, 591, 636, 712], "q = (1/2, 1/2, 1/2)": [30, 61, 98, 181, 189, 237, 239, 268, 276, 328, 337, 357, 398, 401, 423, 430, 492, 500, 530, 549, 559, 576, 603, 734], "q = (0, 0, 1/2)": [48, 85, 96, 143, 155, 198, 212, 243, 298, 305, 316, 317, 343, 366, 373, 396, 409, 494, 504, 517, 563, 576, 654, 697], "q = (0, 1/2, 1/2)": [62, 113, 192, 215, 237, 261, 282, 310, 325, 339, 343, 359, 368, 402, 430, 441, 463, 506, 530, 535, 598, 604, 606, 712], "q = (1/2, 1/2, 0)": [82, 124, 190, 201, 240, 240, 285, 298, 304, 310, 330, 365, 391, 399, 404, 414, 514, 515, 532, 558, 565, 580, 589, 717]}, "dispersion_cm-1": {"(ζ, 0, 0)": {"ζ = 0": [0, 0, 0, 61, 86, 140, 181, 202, 265, 279, 325, 342, 356, 376, 389, 407, 434, 459, 486, 508, 547, 589, 622, 717], "ζ = 1/8*": [-51, 35, 65, 75, 132, 143, 187, 206, 266, 279, 326, 342, 356, 382, 390, 401, 429, 460, 479, 511, 548, 593, 624, 717], "ζ = 1/4*": [-59, 58, 107, 115, 155, 171, 205, 219, 276, 280, 327, 341, 352, 380, 384, 400, 415, 444, 493, 518, 551, 601, 630, 712], "ζ = 1/3*": [-60, 65, 131, 137, 167, 178, 226, 227, 281, 294, 329, 338, 348, 362, 381, 403, 407, 430, 511, 522, 556, 606, 637, 705], "ζ = 3/8*": [-60, 66, 142, 144, 171, 178, 228, 238, 281, 304, 332, 335, 344, 356, 380, 396, 410, 424, 518, 524, 559, 607, 641, 701], "ζ = 1/2": [-60, 66, 155, 162, 173, 176, 228, 266, 276, 315, 325, 333, 347, 355, 376, 380, 413, 416, 526, 527, 563, 610, 651, 691]}, "(0, ζ, 0)": {"ζ = 0": [0, 0, 0, 61, 86, 140, 181, 202, 265, 279, 325, 342, 356, 376, 389, 407, 434, 459, 486, 508, 547, 589, 622, 717], "ζ = 1/8*": [-49, 62, 93, 136, 141, 162, 216, 240, 282, 282, 339, 348, 355, 386, 400, 401, 458, 466, 471, 527, 551, 587, 615, 714], "ζ = 1/4": [-43, 102, 158, 164, 181, 212, 253, 276, 309, 318, 331, 370, 373, 380, 390, 430, 456, 474, 544, 552, 565, 595, 599, 705], "ζ = 3/8*": [-63, 110, 168, 210, 225, 249, 277, 294, 300, 318, 349, 352, 359, 403, 440, 465, 479, 500, 545, 547, 567, 574, 637, 699], "ζ = 1/2": [-75, 107, 180, 226, 235, 261, 274, 297, 309, 322, 340, 344, 360, 420, 469, 492, 503, 504, 530, 530, 552, 578, 638, 698]}, "(0, 0, ζ)": {"ζ = 0": [0, 0, 0, 61, 86, 140, 181, 202, 265, 279, 325, 342, 356, 376, 389, 407, 434, 459, 486, 508, 547, 589, 622, 717], "ζ = 1/8*": [-31, 32, 50, 62, 123, 146, 184, 207, 266, 280, 324, 340, 355, 372, 393, 406, 431, 461, 493, 510, 546, 587, 621, 718], "ζ = 1/4*": [23, 57, 60, 111, 151, 166, 192, 224, 273, 285, 321, 334, 353, 366, 392, 404, 423, 468, 510, 513, 546, 585, 623, 716], "ζ = 3/8*": [45, 79, 82, 136, 156, 191, 203, 239, 288, 295, 318, 325, 348, 363, 382, 399, 414, 481, 513, 516, 555, 580, 638, 707], "ζ = 1/2": [48, 85, 96, 143, 155, 198, 212, 243, 298, 305, 316, 317, 343, 366, 373, 396, 409, 494, 504, 517, 563, 576, 654, 697]}}, "density_of_states": {"bin_width_cm-1": 40, "percent_of_modes": [0, 2, 6, 3, 7, 6, 8, 7, 11, 10, 6, 4, 7, 8, 6, 3, 1, 3, 1], "percent_imaginary": 0.8}, "mean_frequency_cm-1": null, "zero_point_energy_meV_per_atom": null, "vibrational_entropy_J_per_K_mol_atoms": null, "isochoric_heat_capacity_J_per_K_mol_atoms": null}, "ground_state": {"method": "r²SCAN", "program": "our DFT code", "energy_above_hull_meV_per_atom": 64, "magnetic_order": "ferromagnetic"}, "notes_on_the_results": {"notes": ["The imaginary modes weren't calculated again with more k-points, although too few can make one where the bands are steep.", "There are imaginary modes at 4 of the 12 wavevectors that were calculated. The lowest calculated mode is 75i cm⁻¹ at q = (0, 1/2, 0). It has 72% of its kinetic energy on Ta and 25% on N. N moves furthest. So in r²SCAN the crystal would distort at 0 K, but that functional can invent such a mode in a magnetic metal. In our test it gave a stable ferromagnet (hcp Co) a mode of about 250i cm⁻¹ in two codes, where PBEsol has a real one at 266 cm⁻¹.", "The sums over the modes don't count as values, since they need every mode to be real. With every imaginary mode, which is 0.8% of all, taken as a real one of the same size, the sums over the zone give a mean frequency of 366 cm⁻¹, a zero-point energy of 68.1 meV per atom, and at 298 K an entropy of 17.8 and a heat capacity of 18.9 J/(K·mol of atoms). The lowest gap in the spectrum runs from 660 to 691 cm⁻¹.", "The forces are those of its calculated ferromagnetic order at 0 K.", "The remaining notes are on the crystal's structure and ground state.", "Without a U, r²SCAN may turn an insulating nitride with moments into a metal: in our tests HSE06 opened a gap of over 0.3 eV in 12 of 40 such metals."]}, "run_times": {"this_property": ["Our DFT code, r²SCAN single point, 103 runs (spin-polarised): from 26 s (8 atoms, 1,024 k-points) to 5.1 min (32 atoms, 256 k-points) on 16 vCPUs (Intel Xeon), summing to 3.1 h.", "phonopy, phonon spectrum and thermal properties from given force constants (8 atoms): 3 s on 4 vCPUs (AMD EPYC).", "phonopy, phonon density of states from given force constants (8 atoms): 3 s on 4 vCPUs (AMD EPYC).", "phonopy, phonon dispersion from given force constants (8 atoms): 2 s on 4 vCPUs (AMD EPYC).", "Together these used 49 vCPU-hours."]}}